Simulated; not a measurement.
{"material": "amorphous SiO₂/largely crystalline HfO₂ with an oxide layer of In, at 10.9×10¹⁴ cations/cm²", "family": "thinner and thicker dipole layers between amorphous silica and largely crystalline hafnia", "design": {"dopant": "In", "codopant": null, "share": 50, "cations": 12}, "added_cations_1e14_per_cm2": {"In": 10.88}, "method": "Learned potentials made this structure. NEP89 quenched the two films, and PET-MAD relaxed them, and then, with every mass set to 25 u, melted the middle of the stack at 5000 K, held it at 3200 K for 4.5 ps, cooled it to 1400 K in 9 ps and then to 100 K, and relaxed it. r²SCAN at 500 eV (PAW, Γ point, dipole correction) then relaxed it for up to 12 steps, towards 0.12 eV/Å. Atoms tagged 0 stayed where the potentials put them, and those tagged 2 moved as one body. The undoped stacks' and crystalline oxides' values were calculated beforehand in the DFT code, with the same PAW files. A threshold shift is the vacuum step of a blank, which is the same stack with a layer of HfO₂, less this stack's. The blank's layer has as many cations as this one. What HSE06 adds to the blank is taken from a blank with eight. No cell was tested for whether bonds still join the silica to the hafnia.", "check_against_measurements": "At this dose the method failed its check. With La, Al and Y, mean shifts from the blank were 0.37 V off, where predicting no shift gives 0.29, though the three came out in the measured order. From the stack with no layer, which wasn't the check's zero, they were 0.20 V off. The measured values were interpolated or scaled from other doses, and the other elements and quantities are unchecked at this one. No measured shift was compared for In.", "limits": "There is no silicon channel, gate metal or fixed charge, and the layer was put at the interface by hand. The potentials have no explicit long-range electrostatics. PET-MAD's energies favour large dipoles more than r²SCAN's do, so it probably exaggerates differences between layers. The slab's free faces can set its gap. The melt's height is fixed by an assumed volume for each oxide, which the added thickness mostly repeats.", "note": "This is one small glass. Its step scatters from glass to glass by 0.6 to 1.2 V, depending on the layer, so only the mean of many is a prediction. A state's shares are as the DFT code divides it among the atoms, and another division would give other shares.", "zero_of_the_shifts": "The blank only adds HfO₂ to HfO₂, which should shift nothing, yet its vacuum step lies 0.41 ± 0.05 V from that of the stack with no layer, for an unknown cause. So the zero of these shifts is unsure by about that much, and those from the blank were mostly more negative than the measured ones. This layer's mean shift is negative from the blank and positive from the stack with no layer, so the calculation doesn't show which way it moves a threshold.", "threshold_shift_of_all_cells_V": {"mean": -0.212, "standard_error": 0.07, "cells": 126, "mean_from_the_stack_with_no_layer": 0.197}, "r2SCAN": {"vacuum_step_hafnia_less_silica_eV": -1.644, "slab_gap_eV": 2.878, "highest_filled_state_shares": {"Si": 0.01, "O": 0.95, "Hf": 0.01, "In": 0.03}, "lowest_empty_state_shares": {"Si": 0.03, "O": 0.58, "Hf": 0.03, "In": 0.36}, "threshold_shift_V": -0.079, "largest_force_left_eV_per_angstrom": 0.11, "dopants": {"In": {"effective_coordination_number": 4.85, "oxygen_bond_angstrom": 2.127, "share_of_its_oxygens_on_Si": 0.35, "share_of_its_oxygens_on_Hf": 0.57}}, "Si_O_Si_bridges": 41, "oxygens_on_one_Si": 14, "O_O_bonds": 0}, "structure_from_the_learned_potentials": {"cell_angstrom": [10.5, 10.5, 30.0], "elements": "Si Si O O Si O O Si O Si Si Si O O O O Si Si O O O O Si O O O O O Si O Si O O O O O Si O Si O Si O O O O O O O O O Si O Si Si Si Si O Si O O O O O Si Si O O O O O O Si O O O O O O Hf O O O O O Hf O O Hf O Hf O O Hf O O O Hf Hf O Hf Hf O O Hf O O O O Hf Hf O Hf Hf Hf O O O O Hf O O O O O O O Hf O Hf Hf O O Hf O O O O Hf Hf Hf O Hf O O In In O O O In O O In O In In O In In O O In O O O In In O O In O O O O", "tags": "100111101110010111010010101001011010100111000111111010001110000100111010112212212112222221111121121222211212222121211112221111112122212121211122111111111111111111111111111111", "positions_angstrom": [[5.401, 4.255, 13.967], [10.06, 7.42, 6.147], [2.42, 7.739, 7.285], [3.709, 8.246, 9.656], [0.015, 9.661, 16.759], [0.562, 3.432, 9.251], [6.044, 5.624, 10.036], [6.4, 3.985, 6.693], [3.827, 1.71, 12.051], [0.56, 0.842, 14.386], [8.183, 2.42, 11.092], [7.18, 6.887, 5.841], [9.618, 8.591, 7.199], [1.405, 0.758, 13.001], [2.889, 2.609, 8.209], [0.555, 9.454, 9.47], [0.507, 3.695, 10.828], [7.271, 4.689, 9.49], [6.654, 5.325, 5.751], [0.534, 5.281, 11.056], [2.307, 5.9, 5.49], [6.117, 7.909, 5.11], [4.775, 5.107, 10.968], [0.992, 3.598, 6.684], [4.029, 4.149, 9.895], [8.722, 7.001, 5.281], [9.823, 7.484, 10.376], [6.251, 1.048, 8.257], [8.091, 9.01, 7.564], [6.639, 0.005, 13.981], [3.432, 8.661, 8.136], [2.006, 0.765, 10.458], [9.448, 0.862, 14.124], [0.709, 1.144, 8.131], [7.078, 3.346, 10.378], [4.889, 4.062, 7.263], [9.611, 6.056, 11.061], [2.571, 5.163, 7.964], [4.986, 8.916, 5.735], [1.736, 8.036, 11.391], [1.554, 0.14, 9.054], [10.105, 9.32, 12.114], [0.806, 8.001, 5.243], [0.138, 6.085, 6.908], [6.625, 2.439, 6.112], [7.656, 1.83, 12.483], [8.37, 1.193, 10.033], [5.095, 4.356, 12.357], [9.587, 3.142, 11.397], [8.625, 5.364, 9.998], [3.345, 7.863, 11.176], [2.778, 10.134, 8.128], [0.337, 8.634, 10.818], [1.266, 2.675, 8.018], [3.678, 4.028, 8.33], [6.469, 0.862, 6.632], [3.826, 6.348, 11.391], [2.27, 1.554, 11.857], [4.179, 4.783, 14.92], [7.447, 4.266, 7.892], [7.717, 10.283, 6.576], [4.834, 8.659, 7.341], [3.55, 8.438, 5.048], [7.054, 0.319, 9.553], [1.484, 5.181, 6.738], [7.299, 7.582, 7.326], [1.665, 3.047, 11.704], [7.758, 9.444, 9.057], [8.959, 9.354, 16.601], [5.354, 0.035, 5.708], [4.055, 8.805, 12.301], [2.321, 7.546, 5.67], [2.266, 2.661, 19.264], [7.268, 2.682, 19.195], [3.642, 4.38, 24.9], [6.087, 7.874, 24.948], [7.769, 1.003, 21.376], [6.407, 6.123, 23.136], [7.524, 0.875, 23.416], [4.271, 2.842, 17.108], [3.686, 6.119, 22.94], [4.59, 10.4, 17.456], [2.713, 7.807, 21.203], [8.94, 9.622, 22.939], [7.524, 4.374, 23.422], [8.894, 7.875, 24.897], [3.641, 0.875, 24.891], [2.275, 7.872, 23.418], [6.082, 0.87, 24.941], [3.808, 4.698, 16.853], [4.909, 8.538, 19.453], [8.275, 8.578, 14.06], [8.913, 9.851, 20.854], [6.597, 8.115, 17.42], [8.888, 0.877, 24.892], [6.838, 0.765, 16.425], [1.408, 7.821, 19.421], [10.188, 6.122, 24.525], [7.557, 9.744, 19.367], [2.275, 4.374, 23.422], [4.94, 9.62, 24.52], [6.406, 2.625, 23.134], [1.16, 9.623, 23.138], [6.439, 4.588, 19.393], [10.112, 3.209, 18.756], [6.086, 4.37, 24.952], [3.251, 7.02, 16.802], [8.934, 2.628, 22.94], [4.938, 6.121, 24.528], [2.272, 0.874, 23.42], [3.685, 2.63, 22.941], [9.106, 5.947, 20.831], [7.527, 7.872, 23.421], [1.181, 4.389, 19.547], [1.156, 6.122, 23.131], [10.5, 8.738, 20.378], [10.221, 4.208, 21.018], [7.981, 7.855, 21.217], [8.868, 2.632, 20.604], [8.892, 4.38, 24.898], [3.688, 9.62, 22.935], [1.155, 2.623, 23.13], [2.474, 0.753, 21.298], [4.942, 0.785, 20.232], [2.641, 6.012, 19.243], [2.405, 4.436, 21.307], [3.784, 9.702, 20.748], [0.12, 6.22, 19.523], [10.187, 9.622, 24.527], [3.827, 5.917, 20.85], [0.837, 7.87, 24.948], [0.831, 0.874, 24.949], [4.937, 2.623, 24.527], [4.838, 4.098, 20.466], [0.835, 4.37, 24.948], [10.086, 0.989, 20.469], [3.644, 7.873, 24.89], [4.599, 8.423, 17.337], [10.186, 2.623, 24.525], [6.83, 7.8, 19.428], [7.713, 4.408, 21.219], [7.19, 9.248, 15.635], [6.411, 9.621, 23.128], [8.934, 6.125, 22.939], [5.051, 0.263, 12.617], [0.069, 2.91, 16.773], [1.584, 4.622, 17.149], [1.113, 2.06, 15.267], [9.224, 6.225, 12.636], [4.633, 1.308, 15.838], [6.708, 5.143, 14.238], [7.93, 6.058, 19.172], [8.673, 5.17, 14.434], [5.397, 5.289, 17.862], [6.301, 0.822, 18.586], [10.232, 7.906, 13.833], [0.693, 9.864, 15.224], [8.257, 10.218, 12.616], [7.661, 1.936, 14.712], [5.212, 8.486, 15.392], [2.468, 9.592, 19.221], [1.296, 0.849, 19.358], [8.901, 3.416, 15.534], [5.691, 2.684, 14.424], [9.908, 6.464, 15.389], [3.722, 2.449, 20.781], [1.275, 6.562, 16.239], [6.352, 10.404, 10.959], [0.292, 0.546, 17.563], [3.393, 8.632, 14.323], [5.72, 6.38, 20.424], [1.736, 7.452, 14.343], [0.77, 8.343, 17.454], [3.774, 0.154, 14.409]]}, "structure_after_r2SCAN": {"cell_angstrom": [10.5, 10.5, 30.0], "elements": "Si Si O O Si O O Si O Si Si Si O O O O Si Si O O O O Si O O O O O Si O Si O O O O O Si O Si O Si O O O O O O O O O Si O Si Si Si Si O Si O O O O O Si Si O O O O O O Si O O O O O O Hf O O O O O Hf O O Hf O Hf O O Hf O O O Hf Hf O Hf Hf O O Hf O O O O Hf Hf O Hf Hf Hf O O O O Hf O O O O O O O Hf O Hf Hf O O Hf O O O O Hf Hf Hf O Hf O O In In O O O In O O In O In In O In In O O In O O O In In O O In O O O O", "tags": "100111101110010111010010101001011010100111000111111010001110000100111010112212212112222221111121121222211212222121211112221111112122212121211122111111111111111111111111111111", "positions_angstrom": [[5.378, 4.348, 13.983], [10.06, 7.42, 6.147], [2.42, 7.739, 7.285], [3.725, 8.236, 9.643], [0.046, 9.555, 16.537], [0.56, 3.426, 9.249], [6.056, 5.64, 10.041], [6.4, 3.985, 6.693], [3.875, 1.781, 11.979], [0.579, 0.791, 14.204], [8.192, 2.446, 11.062], [7.18, 6.887, 5.841], [9.618, 8.591, 7.199], [1.472, 0.687, 12.856], [2.889, 2.609, 8.209], [0.558, 9.482, 9.444], [0.512, 3.707, 10.821], [7.268, 4.702, 9.474], [6.654, 5.325, 5.751], [0.548, 5.294, 11.019], [2.307, 5.9, 5.49], [6.117, 7.909, 5.11], [4.782, 5.124, 10.968], [0.992, 3.598, 6.684], [4.043, 4.164, 9.889], [8.722, 7.001, 5.281], [9.837, 7.473, 10.267], [6.251, 1.048, 8.257], [8.091, 9.01, 7.564], [6.615, 0.01, 13.864], [3.432, 8.661, 8.136], [2.08, 0.815, 10.384], [9.474, 0.806, 13.938], [0.709, 1.144, 8.131], [7.078, 3.358, 10.352], [4.889, 4.062, 7.263], [9.621, 6.06, 10.978], [2.571, 5.163, 7.964], [4.986, 8.916, 5.735], [1.72, 8.008, 11.327], [1.564, 0.151, 9.035], [10.089, 9.307, 12.026], [0.806, 8.001, 5.243], [0.138, 6.085, 6.908], [6.625, 2.439, 6.112], [7.632, 1.86, 12.432], [8.389, 1.211, 10.008], [5.101, 4.389, 12.364], [9.59, 3.164, 11.394], [8.649, 5.345, 9.928], [3.332, 7.866, 11.157], [2.778, 10.134, 8.128], [0.334, 8.618, 10.752], [1.266, 2.675, 8.018], [3.678, 4.028, 8.33], [6.469, 0.862, 6.632], [3.834, 6.364, 11.39], [2.322, 1.584, 11.784], [4.134, 4.85, 14.926], [7.447, 4.266, 7.892], [7.717, 10.283, 6.576], [4.834, 8.659, 7.341], [3.55, 8.438, 5.048], [7.075, 0.332, 9.53], [1.484, 5.181, 6.738], [7.299, 7.582, 7.326], [1.669, 3.06, 11.699], [7.779, 9.453, 9.056], [9.006, 9.267, 16.291], [5.354, 0.035, 5.708], [3.998, 8.864, 12.257], [2.321, 7.546, 5.67], [2.349, 2.376, 19.041], [7.524, 2.498, 18.906], [3.91, 4.135, 24.588], [6.356, 7.629, 24.635], [8.029, 0.739, 21.046], [6.675, 5.878, 22.823], [7.792, 0.63, 23.103], [4.292, 2.88, 17.102], [3.954, 5.874, 22.627], [4.845, 10.48, 17.355], [2.991, 7.552, 20.817], [9.209, 9.377, 22.626], [7.793, 4.129, 23.109], [9.163, 7.63, 24.584], [3.909, 0.63, 24.578], [2.544, 7.627, 23.105], [6.35, 0.625, 24.628], [3.904, 4.734, 16.905], [5.279, 8.404, 19.284], [8.185, 8.518, 13.84], [9.26, 9.643, 20.533], [6.653, 8.046, 17.135], [9.157, 0.632, 24.58], [7.026, 0.73, 16.259], [1.772, 7.598, 18.929], [10.457, 5.877, 24.212], [7.909, 9.506, 19.045], [2.544, 4.129, 23.109], [5.209, 9.375, 24.207], [6.674, 2.38, 22.821], [1.429, 9.378, 22.825], [6.707, 4.393, 19.081], [10.217, 3.127, 18.538], [6.354, 4.124, 24.639], [3.12, 7.147, 16.999], [9.203, 2.383, 22.627], [5.206, 5.876, 24.215], [2.54, 0.629, 23.108], [3.954, 2.385, 22.628], [9.356, 5.726, 20.536], [7.795, 7.627, 23.109], [1.392, 4.146, 19.31], [1.425, 5.877, 22.818], [10.979, 8.841, 19.814], [10.483, 4.008, 20.807], [8.365, 7.634, 20.858], [9.124, 2.436, 20.336], [9.161, 4.135, 24.585], [3.957, 9.375, 22.622], [1.424, 2.378, 22.818], [2.712, 0.469, 20.981], [5.229, 0.593, 20.072], [3.018, 5.555, 18.892], [2.691, 4.193, 21.026], [4.081, 9.49, 20.498], [0.485, 6.109, 19.418], [10.456, 9.377, 24.214], [4.133, 5.673, 20.555], [1.106, 7.625, 24.635], [1.1, 0.629, 24.636], [5.206, 2.378, 24.214], [5.114, 3.862, 20.156], [1.104, 4.125, 24.635], [10.368, 0.862, 20.277], [3.913, 7.628, 24.577], [4.623, 8.523, 17.275], [10.455, 2.378, 24.212], [7.127, 7.58, 19.042], [7.952, 4.199, 20.916], [7.175, 9.22, 15.447], [6.68, 9.376, 22.815], [9.203, 5.88, 22.626], [5.03, 0.289, 12.561], [0.118, 2.894, 16.555], [1.597, 4.556, 16.944], [1.131, 2.006, 15.08], [9.191, 6.226, 12.532], [4.721, 1.397, 15.786], [6.637, 5.309, 14.248], [8.236, 5.833, 18.83], [8.602, 5.214, 14.328], [5.675, 5.243, 17.615], [6.632, 0.638, 18.443], [10.189, 7.914, 13.727], [0.754, 9.803, 15.008], [8.203, 10.19, 12.46], [7.718, 1.93, 14.597], [5.073, 8.517, 15.306], [2.937, 9.338, 18.774], [1.504, 0.458, 19.104], [8.947, 3.441, 15.352], [5.75, 2.793, 14.445], [9.914, 6.445, 15.241], [3.926, 2.234, 20.438], [1.336, 6.426, 15.954], [6.387, 10.406, 10.94], [0.363, 0.402, 17.369], [3.267, 8.793, 14.262], [6.022, 6.177, 20.135], [1.759, 7.427, 14.17], [0.772, 8.218, 17.167], [3.769, 0.281, 14.375]]}, "run_times": ["melt and quench of 2 cells with the learned potential PET-MAD, 64 runs (174 atoms): 3,226 to 5,689 s each on 4 vCPUs (AMD EPYC, Intel Xeon).", "r²SCAN relaxation, 127 runs (174 atoms): 132 to 1,174 s each on 16 vCPUs (AMD EPYC, Intel Xeon).", "HSE06 single point, 4 runs (174 atoms): 539 to 1,012 s each on 16 vCPUs (AMD EPYC, Intel Xeon)."]}